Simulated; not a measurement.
{"formula": "ScMg15", "space_group": "P-6m2", "property": "orbital make-up of the electronic states", "method": {"name": "r²SCAN, with Löwdin's projections of the states", "program": "our DFT code", "known_error": "In our tests on 61 crystals, our DFT code and VASP agreed within 0.05 eV on a centre and 1 point on a share nine times in ten, but another choice of orbitals often changes a share by 10 to 60% of itself, and typically moves a centre by 0.1 eV, or by 0.3 for an early metal's d and 0.7 for a metal's p."}, "notes": ["Our DFT code projects the states on free atoms' orbitals, made orthogonal by Löwdin's method, and our own script averages over energy, so counts and shares are approximate.", "A shell's centre is the mean energy of the middle 80% of its filled states, over all its element's atoms, and its marks are the means around their 10% and 90% points. Its count includes its share of the bonds, so a formally empty shell has one too.", "Energies are from the Fermi level, and states are counted down to −17 eV. A shell may have gaps between its marks, so its centre is a mean and needn't be a level. Weight in a distant band can pull a mark far out, and the centre too.", "Densities of states are of both spins, and are converged to about 5%, except beside narrow peaks and in dips. Those at the Fermi level are averaged over about 0.1 eV, so beside a steep edge they take in its tail.", "The d shell of Sc is wide enough to take in part of the neighbours' states, so its weight in the filled states and at the Fermi level can be too high."], "caution": "Some of these results are doubtful; see the notes after them.", "structure": {"cell": {"a": 6.414, "c": 10.217}, "sites": [["Sc", "1a", 0, 0, 0], ["Mg", "1b", 0, 0, 0.5], ["Mg", "2h", "1/3", "2/3", 0.2452], ["Mg", "3j", 0.5037, 0.4963, 0], ["Mg", "3k", 0.4991, 0.5009, 0.5], ["Mg", "6n", 0.8346, 0.1654, 0.2506]], "relaxed_in": "r²SCAN", "starting_structure": "a calculated one from the Alexandria database"}, "values": {"filled_shells": {"Sc 3d": {"electrons_per_atom": 2.3, "centre_eV": -0.92, "lower_mark_eV": -2.8, "upper_mark_eV": -0.1}}, "states_at_the_fermi_level_per_eV_per_atom": 0.45, "mean_states_per_eV_per_atom_in_ranges_from_the_fermi_level": {"−1.5 to 0 eV": 0.45, "−0.3 to 0 eV": 0.46, "0 to 0.3 eV": 0.46, "0 to 1.5 eV": 0.5}, "shares_at_the_fermi_level_percent": {"Sc 3d": 28, "the rest": 72}, "states_at_the_fermi_level_per_eV_per_atom_of_its_element": {"Sc 3d": 2.0}}, "ground_state": {"method": "r²SCAN", "program": "our DFT code", "energy_above_hull_meV_per_atom": 6, "magnetic_order": "none"}, "notes_on_the_results": {"notes": ["Within 1.5 eV of the Fermi level the density of states, per eV and atom and averaged over about 0.1 eV, is highest (0.58) at +1.45 eV. Within 1.5 eV of the Fermi level it is lowest (0.41) at −1.35 eV.", "The rest of the states lies in shells that aren't named, such as most elements' outer s, or in no orbital, as between the atoms. At the Fermi level it is so large that the named shells are a poor description. Most metals' empty p shells aren't projected on, so their neighbours' counts and shares take in part of that weight."]}, "run_times": {"this_property": ["Our DFT code, r²SCAN single point with density of states (16 atoms, 196 k-points, 1,008-point k-mesh for the density of states): 28 s on 16 vCPUs (AMD EPYC)."]}}